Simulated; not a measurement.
{"formula": "Rb2H4TeO6", "space_group": "C2/c", "property": "one free layer's structure and bands, and the energy to peel it off the crystal", "method": {"name": "r²SCAN+rVV10, with HSE06 for the gap that is marked so", "program": "dft", "known_error": "In our tests its exfoliation energies lay within the wide scatter of measurements for three crystals and 35% under the one measurement for a fourth, the gaps of 11 monolayers were on average a fifth narrower than tunnelling spectra give on a substrate (which itself narrows them), and the ionisation energies of three dichalcogenides were within 0.15 eV of the usual values on a substrate, so that with the narrow gaps their affinities came out 0.4 to 0.6 eV too large, while wide-gap BN's ionisation energy was 1.5 eV too small. Those tests were all without HSE06."}, "notes": ["The layers touch through hydrogen atoms and may be held by hydrogen bonds, which hold none of the crystals in our tests.", "The layer's other figures leave out spin–orbit coupling.", "The shortest contact between the crystal's layers is H–O.", "The layer was relaxed with about 14 Å of vacuum between its images, keeping its symmetry, and wasn't tested for distortions or unstable vibrations. Its cell is converged to about 0.3% by its stress, with any steps made between relaxations in fixed cells.", "The space group and the ground state are the bulk crystal's, as are the sizes of the errors in the later notes, though their warnings about the method hold for the layer too.", "The remaining notes are on the crystal's structure and ground state.", "The gap in r²SCAN+rVV10 is typically 20 to 30% too narrow, by our tests."], "caution": "Some of these results are doubtful; see the notes after them.", "values": {"exfoliation_energy_meV_per_Å2": 41.5, "exfoliation_energy_meV_per_atom": 128, "exfoliation_energy_without_relaxing_the_layer_meV_per_Å2": 59.4, "layer_band_gap_eV": 3.78, "layer_gap_is_direct": true, "layer_valence_top_at": "Γ", "layer_conduction_bottom_at": "Γ", "layer_band_gap_hse06_eV": 4.76, "layer_band_gap_with_spin_orbit_eV": 3.78, "layer_ionisation_energy_eV": 5.62, "layer_electron_affinity_eV": 1.84, "layer_magnetic_order": "none", "layer_thickness_between_outermost_nuclei_Å": 4.06, "layer_strain_when_freed_percent": {"least": -0.5, "greatest": 0.9}, "layer_spacing_in_the_crystal_Å": 4.47, "shortest_contact_between_layers_Å": 1.67}, "structure": {"free_layer": {"layer_group_in_its_standard_setting": "c211", "cell": {"a": 6.822, "b": 6.822, "gamma": 120.09}, "columns": ["element", "x", "y", "height_Å"], "atoms": [["Rb", 0.2529, 0.7471, 0.0], ["Rb", 0.9099, 0.0901, 0.0], ["H", 0.3547, 0.2528, -2.032], ["H", 0.8116, 0.4999, -1.834], ["H", 0.5001, 0.1884, 1.834], ["H", 0.7472, 0.6453, 2.032], ["Te", 0.5624, 0.4376, 0.0], ["O", 0.3406, 0.1821, -1.174], ["O", 0.5856, 0.6564, -1.166], ["O", 0.8103, 0.4245, -1.013], ["O", 0.5755, 0.1897, 1.013], ["O", 0.3436, 0.4144, 1.166], ["O", 0.8179, 0.6594, 1.174]], "relaxed_in": "r²SCAN+rVV10"}, "bulk_crystal": {"cell": {"a": 6.844, "b": 11.719, "c": 9.011, "beta": 96.8}, "sites": [["Rb", "4e", 0, 0.1361, 0.25], ["Rb", "4e", 0, 0.8037, 0.25], ["H", "8f", 0.0434, 0.3722, 0.0261], ["H", "8f", 0.2136, 0.4549, 0.4823], ["Te", "4e", 0, 0.4795, 0.25], ["O", "8f", 0.0991, 0.3543, 0.1308], ["O", "8f", 0.1054, 0.4122, 0.6291], ["O", "8f", 0.2476, 0.0316, 0.6199]], "relaxed_in": "r²SCAN+rVV10", "starting_structure": "a guess, made by putting other elements into another crystal's structure, and relaxing or resizing it with learned potentials"}}, "ground_state": {"method": "r²SCAN+rVV10", "program": "dft", "energy_above_hull_meV_per_atom": 0, "magnetic_order": "none"}, "notes_on_the_results": {"notes": ["The layer changes its shape when it's freed, with atoms moving by up to 0.6 Å.", "In the search for a better stacking of the layers, at least one stacking formed or broke a bond as its atoms relaxed, and is counted as it was before that.", "Where the edges lie is less sure than the gap, since other valleys may come close.", "In HSE06, by the DFT code, at the same positions and without spin–orbit coupling, the layer's gap is 4.76 eV, direct or nearly so. The crystal's gap in HSE06 is 4.78 eV.", "In the DFT code's r²SCAN+rVV10, the layer's gap is 3.78 eV with spin–orbit coupling and 3.77 eV without."]}, "run_times": {"this_property": ["r²SCAN+rVV10 single point, 11 runs (26 atoms, 48 k-points): 4 to 13 s each on 16 vCPUs, summing to 78 s.", "r²SCAN+rVV10 single point, 3 runs (13 atoms, cell with vacuum): from 9 s to 13 s (both of those: 16 k-points) on 4 vCPUs (AMD EPYC), summing to 32 s.", "r²SCAN+rVV10 relaxation in a fixed cell, 7 runs: from 6 s (13 atoms, 16 k-points, cell with vacuum, 5 steps) to 72 s (26 atoms, 48 k-points, 11 steps) on 16 vCPUs, summing to 2.6 min.", "r²SCAN+rVV10 single point with band energies, 3 runs (13 atoms, cell with vacuum): from 7 s (12 k-points, bands at 33 k-points) to 21 s (16 k-points, bands at 33 k-points) on 16 vCPUs, summing to 43 s.", "r²SCAN+rVV10 single point with band energies (13 atoms, 12 k-points, bands at 10 k-points, cell with vacuum): 29 s on 4 vCPUs (Intel Xeon).", "HSE06 single point with band energies, 2 runs: 9 s (26 atoms, 18 k-points, bands at 2 k-points) and 18 s (13 atoms, 9 k-points, bands at 1 k-point, cell with vacuum) on 16 vCPUs.", "r²SCAN+rVV10+SOC single point with band energies (13 atoms, 9 k-points, bands at 10 k-points, cell with vacuum): 19 s on 16 vCPUs (Intel Xeon).", "Together these used 90 vCPU-minutes."]}}